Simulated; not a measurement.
{"formula": "IrAgB", "space_group": "Fdd2", "property": "Mössbauer parameters", "of": {"nucleus": "193Ir"}, "method": {"name": "r²SCAN", "program": "dft", "known_error": "These runs use's own PAW data, which differ from the ground state's."}, "notes": ["Spin–orbit coupling is left out, which can move the gradients at and beside Ir. In our tests it moved some heavy elements' by next to nothing, and Bi's in Bi₂Se₃ by over half."], "values": {"sites": {"Ir": {"isomer_shift_mm_per_s": 0.02, "quadrupole_splitting_mm_per_s": 1.47, "Vzz_1e21_V_per_m2": 9.5, "asymmetry": 0.14, "Vzz_axis": "at 58° to its shortest bond (to B)"}}}, "structure": {"cell": {"a": 9.22, "b": 10.322, "c": 6.638}, "sites": [["Ir", "16b", 0.0035, 0.1352, 0], ["Ag", "16b", 0.1024, 0.1137, 0.6073], ["B", "16b", 0.0744, 0.2455, 0.2559]], "relaxed_in": "r²SCAN", "starting_structure": "a guess, made by putting other elements into another crystal's structure, and relaxing or resizing it with learned potentials"}, "ground_state": {"method": "r²SCAN", "program": "dft", "energy_above_hull_meV_per_atom": 39, "magnetic_order": "none"}, "notes_on_the_results": {"notes": ["The parameters are for atoms at rest. Velocities are for the γ ray of 73 keV. The splitting has the sign of eQVzz, for the ground level's tabulated quadrupole moment Q of +751 mb (Stone, IAEA, INDC(NDS)-0833, 2021).", "By Löwdin's projections in the DFT code, Ir's d orbitals hold 7.92 electrons, and dxy + dx²−y² − (dxz + dyz)/2 − dz² is −0.30, with z along the axis of Vzz. These counts move charge from anions to cations, so they compare only between sites with like neighbours, and to about 0.03 electron. A positive imbalance makes Vzz more positive, but uneven p orbitals, which aren't counted, often outweigh it.", "The isomer shift is against Ir metal, from the density at the nucleus by a straight line that is fitted to the measured shifts of 7 sites. So few sites make the known error itself unsure, and five of them are complex ions, which we calculated in salts of our own choice."]}, "run_times": {"this_property": ["r²SCAN single point with electric field gradients (12 atoms, 1,215 k-points): 70 s on 4 vCPUs (Intel Xeon).", "r²SCAN single point with electric field gradients on a coarser k-mesh as a check (12 atoms, 576 k-points): 29 s on 4 vCPUs (Intel Xeon).", "r²SCAN single point (12 atoms, 576 k-points): 79 s on 4 vCPUs (Intel Xeon).", "Together these used 12 vCPU-minutes."]}}